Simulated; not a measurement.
{"formula": "Ba2IrGe2", "space_group": "C2/m", "property": "relaxed structure and formation energy", "method": {"name": "r²SCAN", "program": "dft", "known_error": "On alloys and other crystals with few anions or none in our tests, it missed measured formation enthalpies by 0.05 eV per atom and volumes by 1.5% on average. Its competing phases and elements may have used any of our builds. Put on one zero, their energies agreed within 0.13 meV per atom in nine of ten, but about one magnetic run in fifty ended in another state."}, "notes": ["A learned potential took the relaxation's first steps, and DFT finished it. No distortion of lower symmetry was looked for, except any that an order of spins or orbitals brings, so the crystal may be unstable against one.", "The values with spin–orbit coupling rest on a further run, with no atom moved. All the others leave it out.", "The hull is built from a list of measured and predicted phases of these elements, in the same method. Most of those were relaxed by a learned potential and then loosely by DFT, which in a few left the potential's cell as it was.", "In our tests the cohesive energies of 22 transition metals missed by 0.4 eV per atom on average, and a compound carries its elements' errors in proportion.", "The states at the Fermi level are averaged over about 0.1 eV.", "A label such as Ba1 counts that element's sites, in the structure's order.", "The formation energy is relative to bcc Ba, fcc Ir and diamond Ge.", "Our list of phases has no other structure of this formula, so none was compared."], "values": {"formation_energy_eV_per_atom": -0.614, "energy_above_hull_meV_per_atom": 78, "cohesive_energy_eV_per_atom": 4.41, "band_gap_eV": 0.0, "states_at_fermi_level_per_eV_per_atom": 0.41, "unenhanced_sommerfeld_coefficient_mJ_per_K2_per_mol_of_atoms": 0.96, "density_g_per_cm3": 7.04, "volume_Å3_per_atom": 28.88, "magnetic_order": "none", "formation_energy_with_spin_orbit_eV_per_atom": -0.608, "band_gap_with_spin_orbit_eV": 0.0, "states_at_fermi_level_with_spin_orbit_per_eV_per_atom": 0.41, "dimensions_of_bonding": 3, "is_polar": false, "nearest_neighbours_Å": {"Ir–Ge": 2.44, "Ba–Ge": 3.25}, "neighbours": {"Ba1": "6 Ge (5 at 3.26 to 3.51 and 1 at 4.19 Å), 3 Ba (1 at 3.51 and 2 at 4.15 Å) and 2 Ir at 3.99 Å", "Ba2": "7 Ge at 3.25 to 3.79 Å, 4 Ir (2 at 3.45, 1 at 3.53 and 1 at 3.91 Å) and 3 Ba (1 at 3.57 and 2 at 4.15 Å)", "Ir": "4 Ge (1 at 2.44, 1 at 2.45 and 2 at 2.46 Å), 2 Ir at 3.12 Å and 3 Ba (2 at 3.45 and 1 at 3.53 Å)", "Ge1": "3 Ir (1 at 2.45 and 2 at 2.46 Å) and 5 Ba (1 at 3.26, 2 at 3.51 and 2 at 3.60 Å) [1 more Ba at 3.79 Å]", "Ge2": "1 Ir at 2.44 Å, 7 Ba (6 at 3.25 to 3.51 and 1 at 4.19 Å) and 3 Ge (2 at 3.89 and 1 at 3.92 Å)"}, "shortest_distances_of_other_pairs_Å": {"Ge–Ge": 3.8}, "lowest_mixture_of_other_formulas": [{"formula": "BaIrGe", "space_group": "P4/nmm", "share_of_atoms": 0.6, "formation_energy_eV_per_atom": -0.674, "structure_is_from": "OQMD"}, {"formula": "BaGe", "space_group": "Cmcm", "share_of_atoms": 0.4, "formation_energy_eV_per_atom": -0.719, "structure_is_from": "the Materials Project"}], "energy_above_that_mixture_meV_per_atom": 78}, "structure": {"cell": {"a": 12.989, "b": 4.379, "c": 11.931, "beta": 121.67}, "sites": [["Ba", "4i", 0.0683, 0, 0.4062], ["Ba", "4i", 0.3625, 0, 0.8428], ["Ir", "4i", 0.3156, 0, 0.1085], ["Ge", "4i", 0.1099, 0, 0.9134], ["Ge", "4i", 0.3479, 0, 0.329]], "relaxed_in": "r²SCAN", "before_relaxation": {"source": "a calculated one from the Alexandria database", "space_group": "C2/m", "cell": {"a": 13.125, "b": 4.424, "c": 12.043, "beta": 122.53}, "sites": [["Ba", "4i", 0.0715, 0, 0.4074], ["Ba", "4i", 0.3585, 0, 0.8407], ["Ir", "4i", 0.3185, 0, 0.1091], ["Ge", "4i", 0.1079, 0, 0.9144], ["Ge", "4i", 0.353, 0, 0.3313]]}}, "notes_on_the_results": {"notes": ["No lower state came from starting with parallel or opposed spins."]}, "run_times": {"relaxation_and_ground_state": ["The learned potential PET-MAD, first guess at the structure, which DFT may not use (10 atoms): 13 s on 4 vCPUs (AMD EPYC).", "r²SCAN single point, 4 runs (10 atoms): from 21 s (36 k-points, spin-polarised) to 25 s (160 k-points, light settings) on 4 vCPUs (Intel Xeon), summing to 90 s.", "r²SCAN single point, 8 runs: from 7 s (10 atoms, 135 k-points, spin-polarised, light settings) to 25 s (20 atoms, 72 k-points, spin-polarised, light settings) on 16 vCPUs, summing to 2.3 min.", "r²SCAN relaxation (10 atoms, 144 k-points, 6 steps): 20 s on 16 vCPUs (Intel Xeon).", "r²SCAN single point with band energies (10 atoms, 160 k-points, bands at 238 k-points): 22 s on 16 vCPUs (Intel Xeon).", "r²SCAN single point with density of states (10 atoms, 100 k-points, 800-point k-mesh for the density of states): 16 s on 16 vCPUs (Intel Xeon).", "r²SCAN+SOC single point with density of states (10 atoms, 100 k-points, 800-point k-mesh for the density of states): 95 s on 16 vCPUs (Intel Xeon).", "Together these used 85 vCPU-minutes."]}}